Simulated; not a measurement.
{"formula": "LiIn", "space_group": "Fd-3m", "property": "sound speeds, the Debye temperature, and rough estimates of the thermal conductivity", "method": {"name": "Christoffel's equation for sound, starting from the crystal as relaxed in BEEF-vdW", "program": "VASP 6.6.1", "in_general": "The elastic constants, from strained cells in the ground state's own method, give the speeds and the Debye temperature. Cahill's model gives the conductivity of a glass, and Slack's formula a rough one for the crystal, with no scattering calculated and the anharmonicity guessed from Poisson's ratio. In our test on 51 measured crystals, with r²SCAN's elastic constants, Slack's was typically off by a factor of 2.6, either way. The ground state's own program gives the stresses. Our own scripts fit the elastic constants to them, and apply the published formulas."}, "caution": "Some of these results are doubtful; see the notes after them.", "structure": {"origin_choice": 2, "cell": {"a": 6.951}, "sites": [["Li", "8a", 0.125, 0.125, 0.125], ["In", "8b", 0.375, 0.375, 0.375]], "relaxed_in": "BEEF-vdW", "starting_structure": "a measured one from the Crystallography Open Database"}, "values": {"longitudinal_sound_speed_of_a_polycrystal_in_km/s": null, "shear_sound_speed_of_a_polycrystal_in_km/s": null, "Debye_mean_of_the_sound_speeds_in_km/s": null, "highest_sound_speed_in_any_direction_in_km/s": null, "lowest_sound_speed_in_any_direction_in_km/s": null, "acoustic_impedance_of_a_polycrystal_in_MRayl": null, "Debye_temperature_from_the_elastic_constants_in_K": null, "least_lattice_thermal_conductivity_at_300_K_by_Cahill's_model_in_W/(m_K)": null, "lattice_thermal_conductivity_at_300_K_by_Slack's_formula_in_W/(m_K)": null}, "notes_on_the_results": {"notes": ["Sound, from the elastic constants by VASP's BEEF-vdW: there are no speeds to give.", "Elastic constants in GPa (atoms relaxed under strains of about 2%): C₁₁ = 29.0, C₁₂ = 31.4, C₄₄ = 20.2.", "The crystal is mechanically unstable, and has no moduli: a strain in the proportions ε₁ = ε₂ = −0.5, ε₃ = 1 lowers its energy. That strain's stiffness is so near zero that a small error could reverse this."]}, "run_times": {"this_calculation": ["The learned potential PET-OMat, finite-difference Hessian to precondition DFT's relaxation, 2 runs (4 atoms): 10 s each on 4 vCPUs (AMD EPYC).", "VASP, BEEF-vdW relaxation in a fixed cell for the elastic constants, 2 runs (4 atoms, 15×15×15 k-mesh): 6.0 min (3 steps) and 8.8 min (5 steps) on 16 vCPUs (AMD EPYC).", "Together these used 4.0 vCPU-hours."]}}